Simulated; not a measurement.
{"formula": "SrCu2S2", "space_group": "Pnma", "property": "refractive index and optical absorption", "method": {"name": "r²SCAN by independent particles, moved to HSE06's gap, without excitons, local fields, phonons or spin–orbit coupling", "program": "our DFT code", "known_error": "In our tests on 54 crystals with direct gaps over 1.2 eV, it missed the refractive index measured below the gap by 3% on average, while Abbe numbers were about a quarter too high, and absorption near the edge was often only half the measured."}, "notes": ["The onsets share the error of HSE06's gap. In our tests on 80 compounds of Cu or Ag, HSE06 missed the measured gap by 0.35 eV on average, and was usually too narrow.", "The remaining notes are on the crystal's structure and ground state.", "r²SCAN puts Cu's and Ag's filled d levels too high, so such a compound's gap is typically 0.6 to 1.1 eV too narrow, and can close."], "caution": "Some of these results are doubtful; see the notes after them.", "structure": {"cell": {"a": 9.212, "b": 3.893, "c": 10.034}, "sites": [["Sr", "4c", 0.249, 0.25, 0.1843], ["Cu", "4c", 0.0536, 0.25, 0.9005], ["Cu", "4c", 0.0757, 0.25, 0.4557], ["S", "4c", 0.3298, 0.25, 0.4692], ["S", "4c", 0.4812, 0.25, 0.8228]], "relaxed_in": "r²SCAN", "starting_structure": "a calculated one from the Open Quantum Materials Database"}, "values": {"refractive_index_at_long_wavelengths": 2.65, "electronic_permittivity": 7.04, "refractive_index_at_589_nm": 2.95, "refractive_index_at_589_nm_by_polarisation": {"along a": 2.87, "along b": 2.93, "along c": 3.04}, "birefringence_at_long_wavelengths": 0.132, "birefringence_at_589_nm": 0.167, "abbe_number": null, "onset_of_direct_absorption_at_1_per_μm_eV": 2.08, "onset_above_band_gap_eV": 0.1, "onset_of_direct_absorption_at_10_per_μm_eV": 2.86, "direct_absorption_at_589_nm_per_μm": 1.1, "efficiency_of_an_ideal_solar_cell_0.5_μm_thick_by_direct_absorption_percent": 19.8}, "ground_state": {"method": "r²SCAN", "program": "our DFT code", "energy_above_hull_meV_per_atom": 12, "magnetic_order": "none"}, "notes_on_the_results": {"notes": ["Every transition is moved up by 0.79 eV, which makes the least direct gap 1.98 eV, as in HSE06. That is also its band gap.", "The transition across r²SCAN's least direct gap, at Γ, is allowed: its Kane energy 2|p|²/m is 1.02 eV, as a mean over polarisations (0.00 along a, 3.1 along b and 0.00 along c).", "Some polarisation reaches 1 per μm at 2.00 eV, and at 2.34 eV all of them do, a spread of 0.34 eV. By axis, it is first reached at 2.34 eV along a, 2.00 eV along b and 2.26 eV along c.", "Up to 9 eV, the mean ε₂, smoothed, has peaks of 9.1 at 4.3 eV and 7.7 at 8.1 eV.", "Light of 589 nm lies above the direct gap, so the index there is the real part of a complex one, which we haven't tested and which can change fast with the wavelength. The mean index rises by 0.1774 from 656 to 486 nm, for an Abbe number of 11.0, which doesn't count, since the crystal absorbs at or near those wavelengths.", "Sunlight (AM1.5G) offers 15.0 mA/cm² above the band gap of 1.98 eV, of which a film 500 nm thick on a mirror, with no reflection at its front, absorbs 12.8. With only the radiative loss of a perfect absorber with that gap, a film's efficiency would be 19.8%.", "The remaining notes are on the crystal's structure and ground state.", "An estimate puts this formula's other structure higher. It rests on a stored DFT result in VASP's r²SCAN+rVV10, shifted by a fit to the scale of our DFT code's r²SCAN. Only the shift depends on a structure that a learned potential relaxed."]}, "run_times": {"this_property": ["Our DFT code, HSE06 single point with band energies (20 atoms, 63 k-points, bands at 3 k-points): 74 s on 16 vCPUs (AMD EPYC).", "Our DFT code, r²SCAN single point with independent-particle optics, 2 runs (20 atoms, 63 k-points): 33 s (1 k-point for the optics, 48 empty bands) and 11 min (92 empty bands) on 4 vCPUs (AMD EPYC).", "Together these used 65 vCPU-minutes."]}}